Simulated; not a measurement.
{"formula": "Cs2CaCdBr6", "space_group": "P-3m1", "property": "electric field gradients and quadrupole couplings", "method": {"name": "r²SCAN+rVV10", "program": "dft", "known_error": "In our tests on 74 crystals, 83 quadrupole couplings of various elements lay typically 10% from the measured ones, and within 25% four times in five, though small ones can be far off."}, "notes": ["The gradients are for atoms at rest. Vzz is the tensor's principal value of largest size. A coupling is the size of eQVzz/h, for the isotope's tabulated quadrupole moment Q (Stone, IAEA, INDC(NDS)-0833, 2021).", "The remaining notes are on the crystal's structure and ground state.", "The gap of a halide in r²SCAN+rVV10 is typically 25 to 35% too narrow, by our tests."], "values": {"sites": {"Cs": {"Vzz_1e21_V_per_m2": 2.7, "asymmetry": 0.0, "isotope": "133Cs", "quadrupole_coupling_size_MHz": 0.224, "highest_NQR_line_MHz": 0.048}, "Ca": {"Vzz_1e21_V_per_m2": -0.41, "asymmetry": 0.0, "isotope": "43Ca", "quadrupole_coupling_size_MHz": 0.4, "highest_NQR_line_MHz": 0.086}, "Cd": {"Vzz_1e21_V_per_m2": -0.52, "asymmetry": 0.0}, "Br": {"Vzz_1e21_V_per_m2": 12.2, "asymmetry": 0.55, "Vzz_axis": "towards a neighbouring Cd", "isotope": "79Br", "quadrupole_coupling_size_MHz": 91.2, "highest_NQR_line_MHz": 47.8}}}, "structure": {"cell": {"a": 7.689, "c": 6.783}, "sites": [["Cs", "2d", "1/3", "2/3", 0.2634], ["Ca", "1a", 0, 0, 0], ["Cd", "1b", 0, 0, 0.5], ["Br", "6i", 0.169, 0.831, 0.7413]], "relaxed_in": "r²SCAN+rVV10", "starting_structure": "a calculated one from the Alexandria database"}, "ground_state": {"method": "r²SCAN+rVV10", "program": "dft", "energy_above_hull_meV_per_atom": 9, "magnetic_order": "none"}, "notes_on_the_results": {"notes": ["By Löwdin's projections, Br's p orbital along the axis of Vzz holds 1.80 electrons, and the two across it 1.85 each on average. These counts move charge from anions to cations, so they compare only between sites with like neighbours, and to about 0.03 electron. In our tests an imbalance of under 0.2 electron followed the gradient poorly."]}, "run_times": {"this_property": ["r²SCAN+rVV10 single point with electric field gradients (10 atoms, 150 k-points): 23 s on 4 vCPUs (Intel Xeon).", "r²SCAN+rVV10 single point (10 atoms, 150 k-points): 32 s on 4 vCPUs (Intel Xeon).", "Together these used 3.7 vCPU-minutes."]}}